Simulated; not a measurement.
{"formula": "BiCrSbO6", "space_group": "P4_2nm", "property": "refractive index and optical absorption", "method": {"name": "r²SCAN+U by independent particles, moved to HSE06's gap, without excitons, local fields, phonons or spin–orbit coupling", "program": "dft", "known_error": "We have no test on magnets, and in our tests on 54 other crystals with direct gaps over 1.2 eV, it missed the refractive index measured below the gap by 3% on average."}, "notes": ["Those differ slightly, which adds to the error of any difference between the runs, and can by itself fail a check.", "HSE06 can hold up moments and open a false gap in a compound that is really a metal, as many with one d electron or a mixed valence are.", "The onsets share the error of HSE06's gap. In our tests on 44 magnetic insulators of 3d metals, HSE06 missed the measured gap, mostly an edge of absorption, by 0.7 eV on average, and was usually too wide.", "The remaining notes are on the crystal's structure and ground state.", "A non-collinear magnetic order, of which none was calculated, may be lower.", "In our tests on oxides, the gap in r²SCAN with a U missed measured ones by 0.5 eV on average, and was about as often too wide as too narrow.", "r²SCAN+U can choose the wrong magnetic order, or give one to a crystal that really has none."], "caution": "Some of these results are doubtful; see the notes after them.", "values": {"refractive_index_at_long_wavelengths": 3.41, "electronic_permittivity": 11.6, "refractive_index_at_589_nm": 1.87, "refractive_index_at_589_nm_by_polarisation": {"across c": 1.23, "along c": 2.74}, "birefringence_at_long_wavelengths": 0.894, "birefringence_at_589_nm": 1.533, "abbe_number": null, "onset_of_direct_absorption_at_1_per_μm_eV": 0.96, "onset_above_band_gap_eV": 0.13, "onset_of_direct_absorption_at_10_per_μm_eV": 1.02, "direct_absorption_at_589_nm_per_μm": 5.4, "efficiency_of_an_ideal_solar_cell_0.5_μm_thick_by_direct_absorption_percent": 25.3}, "structure": {"cell": {"a": 4.777, "c": 9.63}, "sites": [["Bi", "2a", 0, 0, 0], ["Cr", "2a", 0, 0, 0.3305], ["Sb", "2a", 0, 0, 0.6674], ["O", "4c", 0.1752, 0.1752, 0.5001], ["O", "4c", 0.2032, 0.2032, 0.8174], ["O", "4c", 0.2028, 0.2028, 0.1816]], "relaxed_in": "r²SCAN+U (U = 1 eV on Cr)", "starting_structure": "a calculated one from the Alexandria database"}, "ground_state": {"method": "r²SCAN+U", "program": "dft", "energy_above_hull_meV_per_atom": 121, "magnetic_order": "antiferromagnetic"}, "notes_on_the_results": {"notes": ["Every transition is moved up by 0.64 eV, which makes the least direct gap 0.96 eV, as in HSE06. The band gap in HSE06 is 0.83 eV, and without phonons nothing is absorbed between the two.", "The transition across r²SCAN+U's least direct gap is weak: its Kane energy 2|p|²/m is 0.61 eV, as a mean over polarisations (0.86 across c and 0.11 along c). No transition at that point up to 3.0 eV higher has a mean Kane energy of 1 eV. But absorption is strong just above that gap, so the transition across the least direct gap doesn't describe the edge.", "The polarisations' onsets lie close together: their spread, from where one reaches 1 per μm to where all do, is 0.08 eV.", "Up to 8 eV, the mean ε₂, smoothed, has peaks of 28 at 1.2 eV, 2.8 at 3.1 eV and 5.0 at 7.3 eV.", "Light of 589 nm lies above the direct gap, so the index there is the real part of a complex one, which we haven't tested and which can change fast with the wavelength. The mean index rises by 0.7015 from 656 to 486 nm, for an Abbe number of 1.3, which doesn't count, since the crystal absorbs at or near those wavelengths.", "Sunlight (AM1.5G) offers 52.7 mA/cm² above the band gap of 0.83 eV, of which a film 500 nm thick on a mirror, with no reflection at its front, absorbs 50.1 by direct transitions. With only the radiative loss of a perfect absorber with that gap, a film's efficiency would be 25.3%. That is as uncertain as the absorption near the edge.", "The shift exceeds the gap that it corrects, so the strength of the absorption near the edge is uncertain. Where that absorption is strong, the index is uncertain too, even at long wavelengths. In a magnet one shift for all transitions is crude, and those within an ion's own shell, which colour many such crystals, are missing. Its magnetic order, with its orbitals, has less symmetry than the given structure, and so adds to any difference between polarisations. Domains, or warmth, would average that part out. If p, d or f levels of Bi and Sb form a band edge, spin–orbit coupling mixes them, which can brighten a weak or forbidden transition, though not one that parity forbids.", "The order of its spins splits polarisations that the given structure makes alike, so the spread of the onsets is unsure, and the birefringence may owe something to that order.", "The remaining notes are on the crystal's structure and ground state.", "The ground state's band edges weren't searched for again with spin–orbit coupling, so its gap with that may be too wide."]}, "run_times": {"this_property": ["HSE06 single point with band energies, 2 runs (36 atoms, 20 k-points, spin-polarised): 3.4 min (bands at 5 k-points) and 6.6 min (bands at 12 k-points) on 16 vCPUs (AMD EPYC).", "PBEsol+U single point, 2 runs (36 atoms, 6 k-points, spin-polarised): 17 s each on 4 vCPUs (AMD EPYC).", "PBEsol+U search for the lowest filling of the orbitals (36 atoms, 6 k-points, spin-polarised, light settings): 34 s on 4 vCPUs (AMD EPYC).", "HSE06 single point with band energies (36 atoms, 20 k-points, bands at 12 k-points, spin-polarised): 21 min on 16 vCPUs (AMD EPYC).", "r²SCAN+U single point with independent-particle optics, 2 runs (36 atoms, 216 k-points, spin-polarised): 3.1 min (1 k-point for the optics, 61 empty bands) and 3.6 h (119 empty bands) on 16 vCPUs (AMD EPYC).", "Together these used 66 vCPU-hours."]}}